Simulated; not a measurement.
{"material": "amorphous La₄₉Hf₂₈Zr₂₃ oxide", "family": "amorphous high-κ oxides", "design": {"base": "La", "second": "Zr", "second_percent": 23, "third": "Hf", "third_percent": 28, "fourth": null, "fourth_percent": 0, "nitrogen": 0}, "nominal_atomic_percent": {"Hf": 10.16, "La": 17.79, "O": 63.7, "Zr": 8.35}, "method": "The learned potential PET-MAD-S 1.6 cooled 6 melts of about 101 atoms (starting temperature 4300 to 4500 K) at 95 to 300 K/ps, with its pressure corrected to DFT's, to 45% of their starting temperature, and then to 300 K in a few ps. r²SCAN+rVV10 then relaxed each glass's atoms and volume at 0 K. Springs kept the hot anions from pairing. So fast a quench leaves more disorder than a real glass has, and the composition may really crystallise or unmix. VASP then calculated the cells in r²SCAN+rVV10 at one k-point, without spin. A cell counts as relaxed if no force is over 0.15 eV/Å. A learned potential proposes how the ions follow a strain or a field, and directions in which it slides are pinned. That can leave one cell's modulus a fifth too high. The moduli are Voigt's averages, an upper bound. Neighbours are counted within 1.32 times the cation's usual distance to its three nearest anions, and their means are over the cations. The mean bond length averages each kind of bond's median. The formation energy is from the elements' crystals and molecules, whose runs had their own cutoff and k-meshes, with no correction. The electrons' responses are plain r²SCAN's. The spectrum is of independent electrons on a finer mesh, with the empty bands raised by HSE06's shift. Tauc's line is fitted where α is 30,000 to 200,000 per cm, and no gap is given where it ends well below the cells' lowest transitions. The index is at 633 nm, from ε∞ in a finite field, with that spectrum's dispersion.", "check_against_measurements": {"summary": "Against measurements on dense films and bulk glasses of oxides and oxynitrides, this method's mean error, and its root-mean-square error in a change, were: density 1% low and 5% (45 cases); Young's modulus 18% low and 21% (29 cases); index 1% high and 3% (34 cases); dielectric constant κ 3% low and 37% (76 cases); Tauc gap 13% low and 23% (31 cases, and 1 with no value). Over amorphous materials of all sorts, they were 1% high and 2% for 50 bond lengths, and 1% high and 13% for 53 coordination numbers. No formation energy or thermal conductivity was compared.", "properties": {"density": {"bar": "met", "least_change_taken_as_resolved": "12%"}, "Young's modulus": {"bar": "missed, with an error in a change of 21% (23% among films), against a bar of 11% and 64% for predicting no change", "least_change_taken_as_resolved": "26%"}, "refractive index": {"bar": "missed, with an error in a change of 4.1% among films, against a bar of 3.5% and 19% for predicting no change", "least_change_taken_as_resolved": "7%"}, "dielectric constant κ": {"bar": "missed, with an error in a change of 37% (45% among films), against a bar of 15% and 90% for predicting no change", "least_change_taken_as_resolved": "57%"}, "Tauc gap": {"bar": "missed, with an error in a change of 23%, against a bar of 9% and 39% for predicting no change", "least_change_taken_as_resolved": "26%"}, "mean bond length": {"bar": "missed, with an error in a change of 2.7% among films, against a bar of 2% and 22% for predicting no change", "least_change_taken_as_resolved": "4%"}, "mean coordination number": {"bar": "missed, with an error in a change of 13% (15% among films), against a bar of 10% and 69% for predicting no change", "least_change_taken_as_resolved": "17%"}}}, "known_limit": "In the comparison with measurements, five of nine films with much La or Zr had a calculated κ of 1.6 to 1.8 times the measured one, though two of LaLuO₃ had a third too little. So a rise in κ that comes from adding either may not be real.", "density_g_per_cm3": {"mean": 6.899, "standard_error": 0.049, "cells": 6}, "youngs_modulus_gpa": {"mean": 105.494, "standard_error": 3.35, "cells": 6}, "refractive_index": {"mean": 2.096, "standard_error": 0.009, "cells": 4}, "static_dielectric_constant": {"mean": 23.767, "standard_error": 0.717, "cells": 4}, "tauc_gap_ev": {"mean": 5.312, "standard_error": 0.028, "cells": 4}, "mean_coordination": {"mean": 6.609, "standard_error": 0.022, "cells": 6}, "mean_bond_length_angstrom": {"mean": 2.319, "standard_error": 0.003, "cells": 6}, "formation_energy_ev_per_atom": {"mean": -3.745, "standard_error": 0.005, "cells": 6}, "reuss_lower_bound_on_youngs_modulus_gpa": 93.473, "neighbours": {"Hf": {"O": {"number": 5.918, "median_distance_angstrom": 2.085}}, "La": {"O": {"number": 7.315, "median_distance_angstrom": 2.509}}, "O": {"Hf": {"number": 0.935, "median_distance_angstrom": 2.085}, "La": {"number": 2.047, "median_distance_angstrom": 2.509}, "Zr": {"number": 0.785, "median_distance_angstrom": 2.1}}, "Zr": {"O": {"number": 5.941, "median_distance_angstrom": 2.1}}}, "spectrum": {"note": "Near and below the gap it includes the defect states that so fast a quench leaves.", "photon_energy_ev": [4.3, 4.8, 5.3, 5.8, 6.3, 6.8, 7.3, 7.8, 8.3], "epsilon_2": [0.0, 0.0, 0.041, 0.431, 1.623, 3.444, 4.932, 5.144, 5.121]}, "notes_on_the_results": {"remarks": ["1 of the 6 melts showed Bragg peaks at first, and ended amorphous only when cooled again, faster.", "HSE06's highest filled and lowest empty levels at Γ, which may be a defect's, lie 5.35, 4.92, 5.27, 5.11 eV apart in the cells. It puts the six levels on each side of the gap 1.11 eV further apart, on average, than r²SCAN does.", "Tauc's line is fitted to the cells' mean r²SCAN spectrum of independent electrons, raised by that much, where α is 30,000 to 200,000 cm⁻¹. α first reaches 10,000 cm⁻¹ at 5.45 eV and 100,000 cm⁻¹ at 6.05 eV.", "The cells' own indices are 2.109, 2.094, 2.072, 2.108, and those cells' mean density is 6.947 g/cm³."]}, "run_times": ["melt and quench on the learned potential PET-MAD-S 1.6 (with VASP's single points, to correct its pressure), 6 runs (99 to 102 atoms): 7,723 to 15,906 s each on 4 vCPUs (AMD EPYC).", "r²SCAN+rVV10 relaxation in VASP, 6 runs (99 to 102 atoms): 396 to 2,182 s each on 16 vCPUs (AMD EPYC, Intel Xeon).", "r²SCAN response to a field in VASP, 4 runs (99 to 102 atoms): 2,109 to 5,748 s each on 16 vCPUs (AMD EPYC, Intel Xeon).", "r²SCAN+rVV10 force constants in VASP, 4 runs (99 to 102 atoms): 695 to 2,248 s each on 16 vCPUs (AMD EPYC, Intel Xeon).", "r²SCAN+rVV10 elastic constants in VASP, 6 runs (99 to 102 atoms): 1,728 to 4,019 s each on 16 vCPUs (AMD EPYC, Intel Xeon).", "HSE06 levels in VASP, 4 runs (99 to 102 atoms): 395 to 789 s each on 16 vCPUs (AMD EPYC, Intel Xeon).", "r²SCAN optical spectrum in VASP, 4 runs (99 to 102 atoms): 850 to 1,591 s each on 16 vCPUs (AMD EPYC, Intel Xeon)."]}